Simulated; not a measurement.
{"material": "amorphous Si₄₈C₂₄B₁₇N₁₁ at 2.721 g/cm³", "nominal_atomic_percent": {"B": 17.0, "C": 24.0, "N": 11.0, "Si": 48.0}, "how_its_cells_were_made": "Learned potentials (NEPs) cooled 6 melts of about 100 atoms (starting temperature 3600 to 4000 K) at 7.8 to 33 K/ps, at the stated density. Of several coolings of each, the amorphous one of lowest energy was annealed by the learned potential PET-MAD. The amorphous ones were 6 from NEP89. VASP, in r²SCAN+rVV10 without spin, then relaxed each glass's atoms at 0 K. Springs hindered gas molecules from forming while it was hot. The density is an input. So fast a quench leaves far more dangling bonds than a real film has, and the composition may really crystallise or unmix.", "cell": "Number 1 of 6. One cell's values scatter about the glass's.", "atoms_in_the_cell": {"B": 17, "C": 24, "N": 11, "Si": 48}, "structure": {"method": "A learned potential's quench, last relaxed in r²SCAN+rVV10 by our DFT code.", "cubic_cell_side_angstrom": 10.641, "positions_angstrom": {"B": [[2.4, 7.71, 8.1], [0.49, 4.36, 4.73], [6.0, 4.29, 1.17], [0.24, 4.82, 2.13], [3.68, 8.39, 2.86], [6.33, 9.72, 10.51], [10.58, 1.41, 7.66], [4.34, 8.06, 5.41], [0.88, 6.53, 6.4], [4.12, 1.31, 7.86], [6.36, 7.85, 7.88], [5.68, 5.49, 10.27], [4.21, 10.41, 1.22], [9.17, 3.25, 2.93], [5.3, 10.29, 3.89], [4.05, 5.28, 6.94], [10.59, 7.47, 1.24]], "C": [[0.23, 3.61, 6.06], [2.96, 2.24, 3.79], [4.02, 4.66, 5.5], [3.62, 7.55, 1.49], [0.64, 6.37, 2.14], [5.6, 0.32, 0.73], [0.8, 8.54, 0.53], [9.48, 2.07, 8.61], [10.3, 5.92, 7.15], [1.19, 5.8, 5.02], [5.12, 2.99, 1.56], [10.48, 4.42, 7.11], [1.63, 7.91, 6.85], [4.08, 9.96, 2.78], [1.22, 0.35, 7.96], [6.82, 8.16, 0.38], [3.65, 1.84, 9.3], [1.11, 0.44, 2.8], [0.34, 2.11, 6.26], [3.29, 2.17, 6.83], [2.92, 10.21, 0.3], [0.11, 3.78, 3.3], [4.97, 0.09, 7.43], [3.41, 7.63, 4.25]], "N": [[0.65, 8.61, 4.26], [0.6, 0.83, 10.57], [3.15, 4.97, 2.86], [3.5, 4.8, 8.15], [9.25, 6.61, 4.27], [0.14, 4.31, 0.78], [1.36, 3.38, 9.18], [2.2, 2.77, 1.38], [3.04, 7.44, 9.27], [2.66, 5.2, 0.16], [2.61, 10.41, 5.31]], "Si": [[8.54, 8.12, 1.31], [2.8, 0.41, 3.58], [3.78, 5.74, 9.6], [10.52, 10.13, 3.84], [7.75, 2.75, 8.03], [2.65, 8.4, 0.13], [8.32, 10.01, 9.53], [3.52, 3.31, 2.37], [9.47, 4.94, 10.49], [5.8, 5.18, 5.19], [1.27, 2.35, 2.82], [2.09, 8.66, 5.2], [0.44, 9.3, 7.71], [6.96, 9.09, 4.17], [5.04, 1.98, 10.53], [8.58, 10.02, 2.66], [9.65, 0.97, 5.47], [6.01, 1.61, 4.68], [1.63, 3.82, 0.17], [1.89, 1.09, 6.43], [5.2, 6.91, 6.71], [2.86, 3.21, 8.31], [2.98, 5.75, 4.41], [7.92, 7.1, 3.24], [8.0, 4.3, 1.57], [6.7, 0.9, 6.89], [1.19, 10.33, 1.09], [2.11, 0.71, 9.61], [8.76, 10.14, 7.16], [0.25, 6.94, 3.86], [2.53, 6.05, 1.67], [6.57, 3.65, 9.89], [8.6, 1.65, 1.79], [4.45, 10.03, 5.75], [7.04, 6.91, 9.48], [7.7, 4.23, 6.14], [9.49, 6.57, 8.9], [8.17, 2.61, 4.54], [5.67, 9.46, 8.64], [8.81, 6.33, 5.96], [6.26, 5.6, 2.89], [10.34, 3.65, 8.75], [9.54, 1.17, 10.27], [10.24, 8.58, 9.71], [3.95, 2.82, 5.24], [5.48, 6.97, 1.14], [6.25, 1.47, 2.09], [7.62, 8.33, 6.38]]}}, "density": {"method": "It's an input.", "g_per_cm3": 2.72}, "pressure": {"method": "The static pressure at that density, in r²SCAN+rVV10 by our DFT code.", "known_error": "It was within 1.5 GPa of VASP's in 19 films. It depends on the quench, and isn't a prediction of a deposited film's stress.", "gpa": -0.1}, "thermal_conductivity": {"method": "Calculated by the harmonic theory of Allen and Feldman, in r²SCAN+rVV10 without spin, by our plane-wave PAW DFT code. That relaxed the cell's atoms again at its volume, to 0.003 eV/Å, and found its force constants by perturbation theory, at 500 eV and the k-point (¼, ¼, ¼). They were interpolated to 4×4×4 wavevectors, with the long-ranged forces of the Born charges. A mode's diffusivity sums its couplings to the others by the heat flux, and we gave that sum's delta function a Gaussian's standard deviation of 1.6 meV, which is four spacings of the lower half of the modes. The modes have Bose–Einstein statistics, and the structure is frozen at every temperature. Anharmonicity, the long free paths of sound waves, any electrons' heat and a film's interfaces are left out.", "known_error": "It failed its check, and can read far too low. For 17 films of silicon nitride, silicon and carbon at room temperature, it gave a median 0.7 of the measured value, and 0.4 to 1.0 for eight in ten. It told them apart no better than one constant does. Hydrogenated silicon came out at a third of the measured value, and a bulk diamond-like carbon at under a tenth. Three carbon films read 0.8 to 1.5 at room temperature, and 0.4 to 0.9 at 100 K.", "cautions": ["Some of these results are doubtful; see the notes after them."], "at_300_k_w_per_m_k": 1.08, "along_x_y_and_z_at_300_k_w_per_m_k": [0.859, 1.15, 1.24], "by_temperature_w_per_m_k": {"100 K": 0.472, "150 K": 0.716, "200 K": 0.886, "250 K": 1.0, "300 K": 1.08, "400 K": 1.18, "500 K": 1.23, "600 K": 1.27}, "notes_on_the_results": {"cautions": ["In this cell, halving or doubling the Gaussian changes the value at 300 K by 10%.", "In this cell, halving or doubling the Gaussian changes the value at 100 K by 22%."]}}, "dielectric_response": {"method": "Perturbation theory in r²SCAN+rVV10 by our DFT code, on a shifted 2×2×2 mesh, with the ions' part from the harmonic modes at Γ. One soft mode can dominate that part in a cell.", "known_error": "These weren't checked against measurements, and defect levels in a quenched cell's gap can inflate them. In 16 cells the electronic constant was a median 7% above that of a method in VASP, and the static one 11%.", "electronic_dielectric_constant": 13.7, "static_dielectric_constant": 18.3, "mean_born_charges_e": {"B": 0.73, "C": -2.52, "N": -3.16, "Si": 1.73}}, "run_times": ["r²SCAN+rVV10 relaxation, perturbation theory with a field and Allen–Feldman sums in our DFT code (100 atoms): 633 s on 16 vCPUs (AMD EPYC)."]}